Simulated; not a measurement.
{"formula": "Rb2CdBr2Cl2", "space_group": "I4/mmm", "property": "refractive index and optical absorption", "method": {"name": "r²SCAN+rVV10 by independent particles, moved to HSE06's gap, without excitons, local fields, phonons or spin–orbit coupling", "program": "dft", "known_error": "In our tests on 54 crystals with direct gaps over 1.2 eV, it missed the refractive index measured below the gap by 3% on average, while Abbe numbers were about a quarter too high, and absorption near the edge was often only half the measured."}, "notes": ["The onsets rest on HSE06's gap, which is too narrow in such halides, and leave out excitons, which lower a real edge and so take back part of that error. In our tests on five, that gap lay from 1.5 eV under the measured edge of absorption to 0.3 above it.", "The remaining notes are on the crystal's structure and ground state.", "The gap of a halide in r²SCAN+rVV10 is typically 25 to 35% too narrow, by our tests."], "caution": "Some of these results are doubtful; see the notes after them.", "structure": {"cell": {"a": 5.198, "c": 16.794}, "sites": [["Rb", "4e", 0, 0, 0.3649], ["Cd", "2a", 0, 0, 0], ["Br", "4e", 0, 0, 0.1631], ["Cl", "4c", 0, 0.5, 0]], "relaxed_in": "r²SCAN+rVV10", "starting_structure": "a calculated one, made by putting other elements into a structure from the Materials Project or the Crystallography Open Database and relaxing it with the learned potential PET-OMat"}, "values": {"refractive_index_at_long_wavelengths": 1.72, "electronic_permittivity": 2.96, "refractive_index_at_589_nm": 1.75, "refractive_index_at_589_nm_by_polarisation": {"across c": 1.74, "along c": 1.78}, "birefringence_at_long_wavelengths": 0.03, "birefringence_at_589_nm": 0.035, "abbe_number": 32, "onset_of_direct_absorption_at_1_per_μm_eV": 4.39, "onset_above_band_gap_eV": 0.28, "onset_of_direct_absorption_at_10_per_μm_eV": 5.22, "direct_absorption_at_589_nm_per_μm": 0, "efficiency_of_an_ideal_solar_cell_0.5_μm_thick_by_direct_absorption_percent": 0.0}, "ground_state": {"method": "r²SCAN+rVV10", "program": "dft", "energy_above_hull_meV_per_atom": 0, "magnetic_order": "none"}, "notes_on_the_results": {"notes": ["Every transition is moved up by 0.68 eV, which makes the least direct gap 4.30 eV, as in HSE06. The band gap in HSE06 is 4.11 eV, and without phonons nothing is absorbed between the two.", "The transition across r²SCAN+rVV10's least direct gap, at Γ, is allowed: its Kane energy 2|p|²/m is 1.16 eV, as a mean over polarisations (1.7 across c and 0.00 along c). That is summed over the 2 transitions within about 0.03 eV of the lowest.", "Some polarisation reaches 1 per μm at 4.34 eV, and at 4.51 eV all of them do, a spread of 0.17 eV. By axis, it is first reached at 4.34 eV across c and 4.51 eV along c.", "Up to 11 eV, the mean ε₂, smoothed by 0.1 eV, has peaks of 1.2 at 5.6 eV, 4.1 at 7.8 eV and 4.0 at 9.5 eV.", "Spin–orbit coupling, which is left out, narrows the band gap by 0.10 eV, and may move the onsets by as much."]}, "run_times": {"this_property": ["HSE06 single point with band energies (7 atoms, 32 k-points, bands at 3 k-points): 6 s on 16 vCPUs (AMD EPYC).", "r²SCAN+rVV10 single point with independent-particle optics (7 atoms, 72 k-points, 73 bands, k·p interpolation between the k-points): 22 s on 4 vCPUs (AMD EPYC).", "r²SCAN+rVV10 single point with independent-particle optics (7 atoms, 72 k-points, 1 k-point for the optics, 20 empty bands): 25 s on 4 vCPUs (Intel Xeon).", "Together these used 4.7 vCPU-minutes."]}}